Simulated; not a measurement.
{"formula": "Cs3Fe2S4", "space_group": "Pnma", "property": "infrared spectrum", "method": {"name": "r²SCAN+rVV10, from the harmonic vibrations at Γ and the Born charges, with those charges from Berry phases, and with the electronic permittivity in HSE06", "program": "dft", "known_error": "In our tests of r²SCAN on 200 measured infrared and Raman lines of 41 crystals, half of the frequencies were within 1.6% and nine in ten within 7%, soft ones worst, but no intensity was compared with a measurement; none of those tests was on a magnet."}, "notes": ["In our tests HSE06's electronic permittivity was 5% below the measured one in MnO, and 7 to 25% below PBEsol+U's in four oxides.", "By symmetry, the optical modes are 15Ag + 12B1g + 15B2g + 12B3g, seen in Raman spectra alone; 14B1u + 11B2u + 14B3u, seen in infrared spectra alone; and 12Au, seen in neither.", "Only a few kinds of bond are examined in naming a mode's motion, so it may also stretch others.", "The lines are at their harmonic, transverse frequencies. Stability away from Γ wasn't calculated. Intensities are areas, averaged over directions and for a mole of the formula as it's written. A relative one has the largest as 100, and is null where symmetry forbids the line. Brackets give the direction of the field that is absorbed. Only the main shares of the kinetic energy are given.", "The remaining notes are on the crystal's structure and ground state.", "Without a U, the gap in r²SCAN+rVV10 of a compound with moments on an open d shell can be several times too narrow.", "r²SCAN+rVV10 can choose the wrong magnetic order, or give one to a crystal that really has none."], "structure": {"cell": {"a": 7.499, "b": 10.987, "c": 12.93}, "sites": [["Cs", "4c", 0.0113, 0.25, 0.0561], ["Cs", "8d", 0.1045, 0.0294, 0.7868], ["Fe", "8d", 0.0097, 0.6285, 0.5074], ["S", "4c", 0.0431, 0.25, 0.3498], ["S", "4c", 0.3981, 0.25, 0.8719], ["S", "8d", 0.2299, 0.0133, 0.5363]], "relaxed_in": "r²SCAN+rVV10", "starting_structure": "a calculated one from the Materials Project"}, "values": {"infrared_active_lines": 39, "strongest_line_cm-1": 276, "its_intensity_km_per_mol": 406, "total_intensity_km_per_mol": 1484, "highest_polar_longitudinal_frequency_cm-1": 366, "lines": [{"frequency_cm-1": 25, "symmetry": "B2g", "relative_intensity": null, "raman_active": true, "kinetic_energy": "Cs 96%"}, {"frequency_cm-1": 25, "symmetry": "Ag", "relative_intensity": null, "raman_active": true, "kinetic_energy": "Cs 93%"}, {"frequency_cm-1": 29, "symmetry": "B1u (∥ c)", "relative_intensity": 0, "raman_active": false, "kinetic_energy": "Cs 66%, Fe 18%, S 17%"}, {"frequency_cm-1": 33, "symmetry": "B2u (∥ b)", "relative_intensity": 1, "raman_active": false, "kinetic_energy": "Cs 91%"}, {"frequency_cm-1": 36, "symmetry": "Au", "relative_intensity": null, "raman_active": false, "kinetic_energy": "Cs 77%"}, {"frequency_cm-1": 38, "symmetry": "B1g", "relative_intensity": null, "raman_active": true, "kinetic_energy": "Cs 100%"}, {"frequency_cm-1": 38, "symmetry": "Ag", "relative_intensity": null, "raman_active": true, "kinetic_energy": "Cs 96%"}, {"frequency_cm-1": 38, "symmetry": "B3u (∥ a)", "relative_intensity": 0, "raman_active": false, "kinetic_energy": "Cs 97%"}, {"frequency_cm-1": 41, "symmetry": "B1u (∥ c)", "relative_intensity": 2, "raman_active": false, "kinetic_energy": "Cs 91%"}, {"frequency_cm-1": 41, "symmetry": "B3g", "relative_intensity": null, "raman_active": true, "kinetic_energy": "Cs 100%"}, {"frequency_cm-1": 43, "symmetry": "B3u (∥ a)", "relative_intensity": 1, "raman_active": false, "kinetic_energy": "Cs 92%"}, {"frequency_cm-1": 45, "symmetry": "Au", "relative_intensity": null, "raman_active": false, "kinetic_energy": "Cs 52%, S 26%, Fe 22%"}, {"frequency_cm-1": 47, "symmetry": "B2g", "relative_intensity": null, "raman_active": true, "kinetic_energy": "Cs 91%"}, {"frequency_cm-1": 48, "symmetry": "Au", "relative_intensity": null, "raman_active": false, "kinetic_energy": "Cs 76%, S 16%"}, {"frequency_cm-1": 48, "symmetry": "B1g", "relative_intensity": null, "raman_active": true, "kinetic_energy": "Cs 99%"}, {"frequency_cm-1": 53, "symmetry": "Ag", "relative_intensity": null, "raman_active": true, "kinetic_energy": "Cs 69%, S 26%"}, {"frequency_cm-1": 56, "symmetry": "Ag", "relative_intensity": null, "raman_active": true, "kinetic_energy": "Cs 98%"}, {"frequency_cm-1": 58, "symmetry": "B1u (∥ c)", "relative_intensity": 1, "raman_active": false, "kinetic_energy": "Cs 84%"}, {"frequency_cm-1": 58, "symmetry": "B1g", "relative_intensity": null, "raman_active": true, "kinetic_energy": "Cs 94%"}, {"frequency_cm-1": 62, "symmetry": "B2g", "relative_intensity": null, "raman_active": true, "kinetic_energy": "Cs 91%"}, {"frequency_cm-1": 63, "symmetry": "B3g", "relative_intensity": null, "raman_active": true, "kinetic_energy": "Cs 98%"}, {"frequency_cm-1": 63, "symmetry": "B2u (∥ b)", "relative_intensity": 6, "raman_active": false, "kinetic_energy": "Cs 75%"}, {"frequency_cm-1": 64, "symmetry": "B3u (∥ a)", "relative_intensity": 0, "raman_active": false, "kinetic_energy": "Cs 96%"}, {"frequency_cm-1": 69, "symmetry": "Ag", "relative_intensity": null, "raman_active": true, "kinetic_energy": "Cs 87%"}, {"frequency_cm-1": 71, "symmetry": "B2g", "relative_intensity": null, "raman_active": true, "kinetic_energy": "Cs 52%, S 36%"}, {"frequency_cm-1": 71, "symmetry": "B3u (∥ a)", "relative_intensity": 0, "raman_active": false, "kinetic_energy": "Cs 69%, Fe 18%"}, {"frequency_cm-1": 74, "symmetry": "B2u (∥ b)", "relative_intensity": 5, "raman_active": false, "kinetic_energy": "Cs 79%"}, {"frequency_cm-1": 76, "symmetry": "Ag", "relative_intensity": null, "raman_active": true, "kinetic_energy": "S 56%, Cs 29%, Fe 15%"}, {"frequency_cm-1": 76, "symmetry": "B1u (∥ c)", "relative_intensity": 0, "raman_active": false, "kinetic_energy": "Cs 77%"}, {"frequency_cm-1": 77, "symmetry": "B3g", "relative_intensity": null, "raman_active": true, "kinetic_energy": "Cs 98%"}, {"frequency_cm-1": 79, "symmetry": "Au", "relative_intensity": null, "raman_active": false, "kinetic_energy": "Cs 87%"}, {"frequency_cm-1": 82, "symmetry": "B1g", "relative_intensity": null, "raman_active": true, "kinetic_energy": "Cs 97%"}, {"frequency_cm-1": 83, "symmetry": "B3u (∥ a)", "relative_intensity": 27, "raman_active": false, "kinetic_energy": "Cs 42%, S 37%, Fe 21%"}, {"frequency_cm-1": 85, "symmetry": "B2g", "relative_intensity": null, "raman_active": true, "kinetic_energy": "Cs 54%, S 25%, Fe 21%"}, {"frequency_cm-1": 85, "symmetry": "B2u (∥ b)", "relative_intensity": 4, "raman_active": false, "kinetic_energy": "Cs 78%"}, {"frequency_cm-1": 86, "symmetry": "Au", "relative_intensity": null, "raman_active": false, "kinetic_energy": "Cs 68%, Fe 18%"}, {"frequency_cm-1": 86, "symmetry": "B2g", "relative_intensity": null, "raman_active": true, "kinetic_energy": "Cs 68%, S 23%"}, {"frequency_cm-1": 87, "symmetry": "B1u (∥ c)", "relative_intensity": 1, "raman_active": false, "kinetic_energy": "Cs 62%, S 24%"}, {"frequency_cm-1": 90, "symmetry": "B3g", "relative_intensity": null, "raman_active": true, "kinetic_energy": "Cs 98%"}, {"frequency_cm-1": 92, "symmetry": "B3u (∥ a)", "relative_intensity": 0, "raman_active": false, "kinetic_energy": "Fe 39%, Cs 35%, S 26%"}, {"frequency_cm-1": 93, "symmetry": "Ag", "relative_intensity": null, "raman_active": true, "kinetic_energy": "Fe 45%, S 44%"}, {"frequency_cm-1": 96, "symmetry": "B2g", "relative_intensity": null, "raman_active": true, "kinetic_energy": "Cs 38%, Fe 36%, S 26%"}, {"frequency_cm-1": 96, "symmetry": "B1u (∥ c)", "relative_intensity": 24, "raman_active": false, "kinetic_energy": "Cs 45%, Fe 29%, S 26%"}, {"frequency_cm-1": 98, "symmetry": "B2u (∥ b)", "relative_intensity": 0, "raman_active": false, "kinetic_energy": "Fe 51%, S 40%"}, {"frequency_cm-1": 101, "symmetry": "Au", "relative_intensity": null, "raman_active": false, "kinetic_energy": "Fe 48%, S 36%, Cs 16%"}, {"frequency_cm-1": 111, "symmetry": "Ag", "relative_intensity": null, "raman_active": true, "kinetic_energy": "S 77%"}, {"frequency_cm-1": 113, "symmetry": "B2u (∥ b)", "relative_intensity": 0, "raman_active": false, "kinetic_energy": "S 54%, Fe 40%"}, {"frequency_cm-1": 115, "symmetry": "B2g", "relative_intensity": null, "raman_active": true, "kinetic_energy": "S 88%"}, {"frequency_cm-1": 118, "symmetry": "Au", "relative_intensity": null, "raman_active": false, "kinetic_energy": "S 45%, Fe 35%, Cs 20%"}, {"frequency_cm-1": 123, "symmetry": "B3u (∥ a)", "relative_intensity": 0, "raman_active": false, "kinetic_energy": "S 88%"}, {"frequency_cm-1": 126, "symmetry": "B1u (∥ c)", "relative_intensity": 0, "raman_active": false, "kinetic_energy": "S 58%, Fe 41%"}, {"frequency_cm-1": 126, "symmetry": "B3u (∥ a)", "relative_intensity": 1, "raman_active": false, "kinetic_energy": "Fe 51%, S 48%"}, {"frequency_cm-1": 129, "symmetry": "B1u (∥ c)", "relative_intensity": 0, "raman_active": false, "kinetic_energy": "S 82%"}, {"frequency_cm-1": 132, "symmetry": "B3g", "relative_intensity": null, "raman_active": true, "kinetic_energy": "Fe 53%, S 47%"}, {"frequency_cm-1": 133, "symmetry": "B1g", "relative_intensity": null, "raman_active": true, "kinetic_energy": "Fe 55%, S 45%"}, {"frequency_cm-1": 136, "symmetry": "B1g", "relative_intensity": null, "raman_active": true, "kinetic_energy": "Fe 61%, S 38%"}, {"frequency_cm-1": 136, "symmetry": "B3g", "relative_intensity": null, "raman_active": true, "kinetic_energy": "Fe 61%, S 39%"}, {"frequency_cm-1": 144, "symmetry": "B3u (∥ a)", "relative_intensity": 2, "raman_active": false, "kinetic_energy": "S 88%"}, {"frequency_cm-1": 148, "symmetry": "B3g", "relative_intensity": null, "raman_active": true, "kinetic_energy": "Fe 57%, S 41%"}, {"frequency_cm-1": 148, "symmetry": "B1u (∥ c)", "relative_intensity": 0, "raman_active": false, "kinetic_energy": "S 88%"}, {"frequency_cm-1": 150, "symmetry": "B1g", "relative_intensity": null, "raman_active": true, "kinetic_energy": "Fe 60%, S 39%"}, {"frequency_cm-1": 153, "symmetry": "Ag", "relative_intensity": null, "raman_active": true, "kinetic_energy": "S 56%, Fe 44%"}, {"frequency_cm-1": 154, "symmetry": "B2g", "relative_intensity": null, "raman_active": true, "kinetic_energy": "S 57%, Fe 42%"}, {"frequency_cm-1": 173, "symmetry": "B1g", "relative_intensity": null, "raman_active": true, "kinetic_energy": "S 91%"}, {"frequency_cm-1": 173, "symmetry": "B3g", "relative_intensity": null, "raman_active": true, "kinetic_energy": "S 95%"}, {"frequency_cm-1": 182, "symmetry": "Ag", "relative_intensity": null, "raman_active": true, "kinetic_energy": "S 92%"}, {"frequency_cm-1": 185, "symmetry": "B2g", "relative_intensity": null, "raman_active": true, "kinetic_energy": "S 89%"}, {"frequency_cm-1": 185, "symmetry": "B1u (∥ c)", "relative_intensity": 7, "raman_active": false, "kinetic_energy": "S 92%"}, {"frequency_cm-1": 186, "symmetry": "B3u (∥ a)", "relative_intensity": 0, "raman_active": false, "kinetic_energy": "S 97%"}, {"frequency_cm-1": 192, "symmetry": "Ag", "relative_intensity": null, "raman_active": true, "kinetic_energy": "Fe 58%, S 42%"}, {"frequency_cm-1": 193, "symmetry": "B2g", "relative_intensity": null, "raman_active": true, "kinetic_energy": "Fe 53%, S 47%"}, {"frequency_cm-1": 197, "symmetry": "Au", "relative_intensity": null, "raman_active": false, "kinetic_energy": "S 84%"}, {"frequency_cm-1": 203, "symmetry": "B2u (∥ b)", "relative_intensity": 0, "raman_active": false, "kinetic_energy": "S 84%, Fe 16%"}, {"frequency_cm-1": 248, "symmetry": "B2u (∥ b)", "relative_intensity": 21, "raman_active": false, "kinetic_energy": "S 83%, Fe 17%", "motion": "stretches Fe–S"}, {"frequency_cm-1": 248, "symmetry": "Au", "relative_intensity": null, "raman_active": false, "kinetic_energy": "S 83%, Fe 17%", "motion": "stretches Fe–S"}, {"frequency_cm-1": 254, "symmetry": "B3g", "relative_intensity": null, "raman_active": true, "kinetic_energy": "S 69%, Fe 31%", "motion": "stretches Fe–S"}, {"frequency_cm-1": 257, "symmetry": "B1g", "relative_intensity": null, "raman_active": true, "kinetic_energy": "S 73%, Fe 27%", "motion": "stretches Fe–S"}, {"frequency_cm-1": 272, "symmetry": "Ag", "relative_intensity": null, "raman_active": true, "kinetic_energy": "S 70%, Fe 30%", "motion": "stretches Fe–S"}, {"frequency_cm-1": 272, "symmetry": "B2g", "relative_intensity": null, "raman_active": true, "kinetic_energy": "S 70%, Fe 30%", "motion": "stretches Fe–S"}, {"frequency_cm-1": 275, "symmetry": "B3g", "relative_intensity": null, "raman_active": true, "kinetic_energy": "S 62%, Fe 38%", "motion": "stretches Fe–S"}, {"frequency_cm-1": 275, "symmetry": "B1g", "relative_intensity": null, "raman_active": true, "kinetic_energy": "S 62%, Fe 38%", "motion": "stretches Fe–S"}, {"frequency_cm-1": 276, "symmetry": "B2u (∥ b)", "relative_intensity": 100, "raman_active": false, "kinetic_energy": "S 64%, Fe 36%", "motion": "stretches Fe–S"}, {"frequency_cm-1": 276, "symmetry": "Au", "relative_intensity": null, "raman_active": false, "kinetic_energy": "S 64%, Fe 36%", "motion": "stretches Fe–S"}, {"frequency_cm-1": 283, "symmetry": "B1g", "relative_intensity": null, "raman_active": true, "kinetic_energy": "S 64%, Fe 36%", "motion": "stretches Fe–S"}, {"frequency_cm-1": 283, "symmetry": "B3g", "relative_intensity": null, "raman_active": true, "kinetic_energy": "S 63%, Fe 36%", "motion": "stretches Fe–S"}, {"frequency_cm-1": 287, "symmetry": "B1u (∥ c)", "relative_intensity": 0, "raman_active": false, "kinetic_energy": "S 86%", "motion": "stretches Fe–S"}, {"frequency_cm-1": 288, "symmetry": "B3u (∥ a)", "relative_intensity": 2, "raman_active": false, "kinetic_energy": "S 88%", "motion": "stretches Fe–S"}, {"frequency_cm-1": 290, "symmetry": "Au", "relative_intensity": null, "raman_active": false, "kinetic_energy": "S 57%, Fe 43%", "motion": "stretches Fe–S"}, {"frequency_cm-1": 292, "symmetry": "B2u (∥ b)", "relative_intensity": 0, "raman_active": false, "kinetic_energy": "S 59%, Fe 41%", "motion": "stretches Fe–S"}, {"frequency_cm-1": 327, "symmetry": "Ag", "relative_intensity": null, "raman_active": true, "kinetic_energy": "S 99%", "motion": "stretches Fe–S"}, {"frequency_cm-1": 327, "symmetry": "B2g", "relative_intensity": null, "raman_active": true, "kinetic_energy": "S 98%", "motion": "stretches Fe–S"}, {"frequency_cm-1": 329, "symmetry": "B3g", "relative_intensity": null, "raman_active": true, "kinetic_energy": "S 79%, Fe 21%", "motion": "stretches Fe–S"}, {"frequency_cm-1": 330, "symmetry": "B1u (∥ c)", "relative_intensity": 4, "raman_active": false, "kinetic_energy": "S 68%, Fe 32%", "motion": "stretches Fe–S"}, {"frequency_cm-1": 333, "symmetry": "B3u (∥ a)", "relative_intensity": 56, "raman_active": false, "kinetic_energy": "S 66%, Fe 34%", "motion": "stretches Fe–S"}, {"frequency_cm-1": 335, "symmetry": "B1g", "relative_intensity": null, "raman_active": true, "kinetic_energy": "S 78%, Fe 22%", "motion": "stretches Fe–S"}, {"frequency_cm-1": 341, "symmetry": "B2g", "relative_intensity": null, "raman_active": true, "kinetic_energy": "S 62%, Fe 38%", "motion": "stretches Fe–S"}, {"frequency_cm-1": 341, "symmetry": "Au", "relative_intensity": null, "raman_active": false, "kinetic_energy": "S 58%, Fe 42%", "motion": "stretches Fe–S"}, {"frequency_cm-1": 343, "symmetry": "B2u (∥ b)", "relative_intensity": 2, "raman_active": false, "kinetic_energy": "S 59%, Fe 41%", "motion": "stretches Fe–S"}, {"frequency_cm-1": 344, "symmetry": "B1u (∥ c)", "relative_intensity": 48, "raman_active": false, "kinetic_energy": "S 58%, Fe 42%", "motion": "stretches Fe–S"}, {"frequency_cm-1": 346, "symmetry": "Ag", "relative_intensity": null, "raman_active": true, "kinetic_energy": "S 62%, Fe 38%", "motion": "stretches Fe–S"}, {"frequency_cm-1": 347, "symmetry": "B1u (∥ c)", "relative_intensity": 22, "raman_active": false, "kinetic_energy": "S 59%, Fe 41%", "motion": "stretches Fe–S"}, {"frequency_cm-1": 350, "symmetry": "B3u (∥ a)", "relative_intensity": 24, "raman_active": false, "kinetic_energy": "S 59%, Fe 41%", "motion": "stretches Fe–S"}, {"frequency_cm-1": 360, "symmetry": "Ag", "relative_intensity": null, "raman_active": true, "kinetic_energy": "S 60%, Fe 40%", "motion": "stretches Fe–S"}, {"frequency_cm-1": 360, "symmetry": "B2g", "relative_intensity": null, "raman_active": true, "kinetic_energy": "S 61%, Fe 39%", "motion": "stretches Fe–S"}, {"frequency_cm-1": 363, "symmetry": "B3u (∥ a)", "relative_intensity": 0, "raman_active": false, "kinetic_energy": "S 62%, Fe 38%", "motion": "stretches Fe–S"}]}, "ground_state": {"method": "r²SCAN+rVV10", "program": "dft", "energy_above_hull_meV_per_atom": 0, "magnetic_order": "antiferromagnetic"}, "notes_on_the_results": {"notes": ["The Born charges, as means over directions and each element's atoms, are 1.39 for Cs, 1.31 for Fe and −1.70 for S. A line's dipole needn't follow from the mean Born charges, since their principal values run from 1.06 to 1.86 for Cs, from 0.92 to 1.82 for Fe and from −2.25 to −0.97 for S."]}, "run_times": {"this_property": ["r²SCAN+rVV10 finite-difference Γ-point phonons with their ground state (36 atoms, 16 k-points, spin-polarised): 64 min on 16 vCPUs (Intel Xeon).", "r²SCAN+rVV10 single point with Berry-phase polarisation, 31 runs (36 atoms, 36 k-points, spin-polarised): 39 s to 2.9 min each on 16 vCPUs, summing to 48 min.", "HSE06 single point (36 atoms, 8 k-points, spin-polarised): 3.0 min on 16 vCPUs (Intel Xeon).", "HSE06 DFPT permittivity and Born charges with their ground state (36 atoms, 8 k-points, further k-points of its own for the field's response, spin-polarised): 65 min on 32 vCPUs (Intel Xeon).", "Together these used 65 vCPU-hours."]}}